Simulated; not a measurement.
{"formula": "Ni7Ga3", "space_group": "C2/m", "property": "electric field gradients and quadrupole couplings", "method": {"name": "r²SCAN", "program": "our DFT code", "known_error": "In our tests on 74 crystals, none a known magnet or with a U, 83 quadrupole couplings lay typically 10% from the measured ones, but small ones can be far off, and in four salts with nearly degenerate d orbitals Fe's Mössbauer splittings were mostly 1.6 to 3 times too large."}, "notes": ["The gradients are for atoms at rest. Vzz is the tensor's principal value of largest size. A coupling is the size of eQVzz/h, for the isotope's tabulated quadrupole moment Q (Stone, IAEA, INDC(NDS)-0833, 2021). A site's number counts its element's sites in the structure's order.", "The gradient at Ni1, Ni2, Ni3 and Ni4 is less sure than the known error says. In our repeats of gradients over 0.3 × 10²¹ V/m² that passed our other checks, our DFT code's and VASP's sizes differed by over a quarter at 17 of 48 sites of Ni and 12 of 44 of Ir, against 4% of all others.", "The gradients are those of the magnetic state, whose order, uneven filling of the orbitals or slight distortion can give a site a gradient or an asymmetry that the structure's symmetry forbids. Where it makes a site's atoms differ, the largest is given. An NQR line leaves out the hyperfine field of that order, which would split it."], "caution": "Some of these results are doubtful; see the notes after them.", "structure": {"cell": {"a": 12.827, "b": 3.633, "c": 5.005, "beta": 105.5}, "sites": [["Ni", "2a", 0, 0, 0], ["Ni", "4i", 0.2023, 0, 0.615], ["Ni", "4i", 0.3952, 0, 0.1805], ["Ni", "4i", 0.4029, 0, 0.6841], ["Ga", "2c", 0, 0, 0.5], ["Ga", "4i", 0.194, 0, 0.1246]], "relaxed_in": "r²SCAN", "starting_structure": "a calculated one, made by putting other elements into a structure from the Materials Project or the Crystallography Open Database and relaxing it with the learned potential PET-OMat"}, "values": {"sites": {"Ni1": {"Vzz_1e21_V_per_m2": -2.53, "asymmetry": 0.48, "isotope": "61Ni", "quadrupole_coupling_size_MHz": 9.93, "highest_NQR_line_MHz": 5.15}, "Ni2": {"Vzz_1e21_V_per_m2": 2.59, "asymmetry": 0.64, "isotope": "61Ni", "quadrupole_coupling_size_MHz": 10.1, "highest_NQR_line_MHz": 5.41}, "Ni3": {"Vzz_1e21_V_per_m2": -3.72, "asymmetry": 0.48, "isotope": "61Ni", "quadrupole_coupling_size_MHz": 14.6, "highest_NQR_line_MHz": 7.55}, "Ni4": {"Vzz_1e21_V_per_m2": 2.08, "asymmetry": 0.99, "isotope": "61Ni", "quadrupole_coupling_size_MHz": 8.14, "highest_NQR_line_MHz": 4.68}, "Ga1": {"Vzz_1e21_V_per_m2": 1.44, "asymmetry": 0.74, "Vzz_axis": "at 31° to its shortest bond (to Ni)", "isotope": "69Ga", "quadrupole_coupling_size_MHz": 5.95, "highest_NQR_line_MHz": 3.24}, "Ga2": {"Vzz_1e21_V_per_m2": 2.95, "asymmetry": 0.56, "Vzz_axis": "at 59° to its shortest bond (to Ni)", "isotope": "69Ga", "quadrupole_coupling_size_MHz": 12.2, "highest_NQR_line_MHz": 6.41}}}, "ground_state": {"method": "r²SCAN", "program": "our DFT code", "energy_above_hull_meV_per_atom": 12, "magnetic_order": "antiferromagnetic", "kind_of_order_is_decided_in_this_method": false}, "notes_on_the_results": {"notes": ["By Löwdin's projections, Ga1's p orbital along the axis of Vzz holds 0.85 electrons, and the two across it 0.89 each on average; Ga2's p orbital along the axis of Vzz holds 0.82 electrons, and the two across it 0.89 each on average. These counts move charge from anions to cations, so they compare only between sites with like neighbours, and to about 0.03 electron. In our tests an imbalance of under 0.2 electron followed the gradient poorly.", "At Ni1, Ni2, Ni3 and Ni4, a coarser mesh of k-points may change the gradient by up to a quarter, or by 0.04 × 10²¹ V/m² where it is small.", "Where the asymmetry is near 1, Vzz's sign and axis say little.", "The remaining notes are on the crystal's structure and ground state.", "Learned potentials relaxed some other structures of this formula and put them higher, and DFT didn't calculate them, so one may still be lower.", "The magnetic order is undecided, since the lowest states are too close to rank with confidence. Only some starts reach its moments, and DFT often gives such a metal moments that the real one lacks, so this one's may not be real."]}, "run_times": {"this_property": ["Our DFT code, r²SCAN single point with electric field gradients, 2 runs (20 atoms, spin-polarised): 2.0 min (400 k-points) and 2.5 min (864 k-points) on 16 vCPUs.", "Our DFT code, r²SCAN single point (20 atoms, 480 k-points, spin-polarised): 2.5 min on 16 vCPUs (AMD EPYC).", "Together these used 1.9 vCPU-hours."]}}